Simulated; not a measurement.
{"formula": "Rb2NaAl2(PO4)3", "space_group": "P2_1/c", "property": "electric field gradients and quadrupole couplings", "method": {"name": "r²SCAN", "program": "dft", "known_error": "In our tests on 74 crystals, 83 quadrupole couplings of various elements lay typically 10% from the measured ones, and within 25% four times in five, though small ones can be far off."}, "notes": ["The gradients are for atoms at rest. Vzz is the tensor's principal value of largest size. A coupling is the size of eQVzz/h, for the isotope's tabulated quadrupole moment Q (Stone, IAEA, INDC(NDS)-0833, 2021). A site's number counts its element's sites in the structure's order.", "The remaining notes are on the crystal's structure and ground state.", "The gap in r²SCAN is typically 20 to 30% too narrow, by our tests."], "caution": "Some of these results are doubtful; see the notes after them.", "structure": {"cell": {"a": 4.849, "b": 8.198, "c": 28.349, "beta": 90.62}, "sites": [["Rb", "4e", 0.2239, 0.1432, 0.4522], ["Rb", "4e", 0.2382, 0.0207, 0.8292], ["Na", "4e", 0.2802, 0.5524, 0.5462], ["Al", "4e", 0.232, 0.0302, 0.2928], ["Al", "4e", 0.3142, 0.1876, 0.6042], ["P", "4e", 0.1963, 0.6904, 0.4521], ["P", "4e", 0.2576, 0.6614, 0.1428], ["P", "4e", 0.2743, 0.2162, 0.7086], ["O", "4e", 0.0368, 0.128, 0.339], ["O", "4e", 0.0822, 0.0874, 0.7281], ["O", "4e", 0.1179, 0.2243, 0.0589], ["O", "4e", 0.1901, 0.2365, 0.1572], ["O", "4e", 0.2338, 0.508, 0.4587], ["O", "4e", 0.2546, 0.1249, 0.2363], ["O", "4e", 0.2683, 0.6763, 0.6179], ["O", "4e", 0.2805, 0.7098, 0.9947], ["O", "4e", 0.3127, 0.5244, 0.1048], ["O", "4e", 0.349, 0.7515, 0.9067], ["O", "4e", 0.4246, 0.659, 0.793], ["O", "4e", 0.4666, 0.6477, 0.1831]], "relaxed_in": "r²SCAN", "starting_structure": "a calculated one from the Materials Project"}, "values": {"sites": {"Rb1": {"Vzz_1e21_V_per_m2": -3.26, "asymmetry": 0.91, "isotope": "87Rb", "quadrupole_coupling_size_MHz": 10.5, "highest_NQR_line_MHz": 5.94}, "Rb2": {"Vzz_1e21_V_per_m2": -2.61, "asymmetry": 0.47, "isotope": "87Rb", "quadrupole_coupling_size_MHz": 8.43, "highest_NQR_line_MHz": 4.37}, "Na": {"Vzz_1e21_V_per_m2": -0.71, "asymmetry": 0.54, "isotope": "23Na", "quadrupole_coupling_size_MHz": 1.8, "highest_NQR_line_MHz": 0.941}, "Al1": {"Vzz_1e21_V_per_m2": -0.83, "asymmetry": 0.96, "Vzz_axis": "at 76° to its shortest bond (to O)", "isotope": "27Al", "quadrupole_coupling_size_MHz": 2.93, "highest_NQR_line_MHz": 0.78}, "Al2": {"Vzz_1e21_V_per_m2": 1.07, "asymmetry": 0.68, "Vzz_axis": "at 62° to its shortest bond (to O)", "isotope": "27Al", "quadrupole_coupling_size_MHz": 3.79, "highest_NQR_line_MHz": 1.06}, "P1": {"Vzz_1e21_V_per_m2": -4.15, "asymmetry": 0.81}, "P2": {"Vzz_1e21_V_per_m2": -3.83, "asymmetry": 0.94}, "P3": {"Vzz_1e21_V_per_m2": 2.07, "asymmetry": 0.44}, "O1": {"Vzz_1e21_V_per_m2": 9.94, "asymmetry": 0.14, "isotope": "17O", "quadrupole_coupling_size_MHz": 6.15, "highest_NQR_line_MHz": 1.84}, "O2": {"Vzz_1e21_V_per_m2": 9.89, "asymmetry": 0.4, "isotope": "17O", "quadrupole_coupling_size_MHz": 6.12, "highest_NQR_line_MHz": 1.78}, "O3": {"Vzz_1e21_V_per_m2": 9.55, "asymmetry": 0.19, "isotope": "17O", "quadrupole_coupling_size_MHz": 5.91, "highest_NQR_line_MHz": 1.76}, "O4": {"Vzz_1e21_V_per_m2": 9.35, "asymmetry": 0.21, "isotope": "17O", "quadrupole_coupling_size_MHz": 5.79, "highest_NQR_line_MHz": 1.72}, "O5": {"Vzz_1e21_V_per_m2": 7.93, "asymmetry": 0.15, "isotope": "17O", "quadrupole_coupling_size_MHz": 4.91, "highest_NQR_line_MHz": 1.47}, "O6": {"Vzz_1e21_V_per_m2": 10.2, "asymmetry": 0.25, "isotope": "17O", "quadrupole_coupling_size_MHz": 6.3, "highest_NQR_line_MHz": 1.87}, "O7": {"Vzz_1e21_V_per_m2": 7.96, "asymmetry": 0.06, "isotope": "17O", "quadrupole_coupling_size_MHz": 4.93, "highest_NQR_line_MHz": 1.48}, "O8": {"Vzz_1e21_V_per_m2": 7.69, "asymmetry": 0.1, "isotope": "17O", "quadrupole_coupling_size_MHz": 4.76, "highest_NQR_line_MHz": 1.43}, "O9": {"Vzz_1e21_V_per_m2": 9.86, "asymmetry": 0.15, "isotope": "17O", "quadrupole_coupling_size_MHz": 6.1, "highest_NQR_line_MHz": 1.82}, "O10": {"Vzz_1e21_V_per_m2": 9.63, "asymmetry": 0.17, "isotope": "17O", "quadrupole_coupling_size_MHz": 5.96, "highest_NQR_line_MHz": 1.78}, "O11": {"Vzz_1e21_V_per_m2": 10.0, "asymmetry": 0.14, "isotope": "17O", "quadrupole_coupling_size_MHz": 6.22, "highest_NQR_line_MHz": 1.86}, "O12": {"Vzz_1e21_V_per_m2": 10.3, "asymmetry": 0.32, "isotope": "17O", "quadrupole_coupling_size_MHz": 6.35, "highest_NQR_line_MHz": 1.87}}}, "ground_state": {"method": "r²SCAN", "program": "dft", "energy_above_hull_meV_per_atom": 0, "magnetic_order": "none"}, "notes_on_the_results": {"notes": ["By Löwdin's projections, Al1's p orbital along the axis of Vzz holds 0.40 electrons, and the two across it 0.40 each on average; Al2's p orbital along the axis of Vzz holds 0.38 electrons, and the two across it 0.39 each on average. These counts move charge from anions to cations, so they compare only between sites with like neighbours, and to about 0.03 electron. In our tests an imbalance of under 0.2 electron followed the gradient poorly.", "Where the asymmetry is near 1, Vzz's sign and axis say little."]}, "run_times": {"this_property": ["r²SCAN single point with electric field gradients (80 atoms, 36 k-points): 33 s on 16 vCPUs (AMD EPYC).", "r²SCAN single point (80 atoms, 36 k-points): 62 s on 16 vCPUs (AMD EPYC).", "Together these used 25 vCPU-minutes."]}}